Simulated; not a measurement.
{"material": "amorphous Zn₅₁Sn₄₉ oxide", "family": "amorphous oxide semiconductors", "design": {"base": "Zn", "second": "Sn", "second_percent": 49, "third": null, "third_percent": 0, "fourth": null, "fourth_percent": 0}, "nominal_atomic_percent": {"O": 59.84, "Sn": 19.68, "Zn": 20.48}, "method": "One cell of this glass, which learned potentials quenched from the melt and DFT then relaxed. One cell's values scatter about the glass's. Springs kept the hot anions from pairing. So fast a quench leaves more disorder than a real glass has, and the composition may really crystallise or unmix. VASP then calculated the cells in r²SCAN+rVV10 at one k-point, without spin. A cell counts as relaxed if no force is over 0.15 eV/Å. A learned potential proposes how the ions follow a strain or a field, and directions in which it slides are pinned. That can leave one cell's modulus a fifth too high. The moduli are Voigt's averages, an upper bound. Neighbours are counted within 1.32 times the cation's usual distance to its three nearest anions, and their means are over the cations. The mean bond length averages each kind of bond's median. The formation energy is from the elements' crystals and molecules, whose runs had their own cutoff and k-meshes, with no correction. The electrons' responses are plain r²SCAN's. ε∞ is from our DFT code, by perturbation theory on a 3×3×3 mesh, with the cells as VASP had relaxed them. The ions' part of κ is VASP's, with Born charges from a finite field at one k-point. The spectrum is VASP's, of independent electrons on a 3×3×3 mesh, with the empty bands raised by HSE06's shift. Tauc's line is fitted where α is 30,000 to 200,000 per cm, and no gap is given where it ends well below the cells' lowest transitions. The index is at 633 nm, from our DFT code's ε∞, with that spectrum's dispersion.", "check_against_measurements": {"summary": "Against measurements on dense films and bulk glasses of oxides and oxynitrides, this method's mean error, and its root-mean-square error in a change, were: density 1% low and 5% (45 cases); Young's modulus 18% low and 21% (29 cases); index 1% high and 3% (34 cases); dielectric constant κ 3% low and 37% (76 cases); Tauc gap 13% low and 23% (31 cases, and 1 with no value). Over amorphous materials of all sorts, they were 1% high and 2% for 50 bond lengths, and 1% high and 13% for 53 coordination numbers. No formation energy or thermal conductivity was compared. Those cases had ε∞ from VASP's finite field at one k-point, so the index and κ with our DFT code's ε∞ haven't been compared with measurements.", "properties": {"density": {"bar": "met", "least_change_taken_as_resolved": "12%"}, "Young's modulus": {"bar": "missed, with an error in a change of 21% (23% among films), against a bar of 11% and 64% for predicting no change", "least_change_taken_as_resolved": "26%"}, "refractive index": {"bar": "missed, with an error in a change of 4.1% among films, against a bar of 3.5% and 19% for predicting no change", "least_change_taken_as_resolved": "7%"}, "dielectric constant κ": {"bar": "missed, with an error in a change of 37% (45% among films), against a bar of 15% and 90% for predicting no change", "least_change_taken_as_resolved": "57%"}, "mean bond length": {"bar": "missed, with an error in a change of 2.7% among films, against a bar of 2% and 22% for predicting no change", "least_change_taken_as_resolved": "4%"}, "mean coordination number": {"bar": "missed, with an error in a change of 13% (15% among films), against a bar of 10% and 69% for predicting no change", "least_change_taken_as_resolved": "17%"}}}, "atoms_in_the_cell": {"O": 61, "Sn": 20, "Zn": 21}, "density_g_per_cm3": 6.175, "youngs_modulus_gpa": 130.254, "mean_coordination": 5.171, "mean_bond_length_angstrom": 2.036, "formation_energy_ev_per_atom": -1.694, "static_dielectric_constant": 13.808, "refractive_index": 2.117, "bulk_modulus_gpa": 121.863, "shear_modulus_gpa": 49.269, "electronic_dielectric_constant": 4.247, "hse06_gap_between_levels_at_gamma_ev": 2.282, "failures": [], "structure_from_the_learned_potential": {"cubic_cell_side_angstrom": 10.851, "positions_angstrom": {"O": [[2.162, 7.948, 0.362], [7.512, 5.477, 2.904], [2.475, 5.499, 4.993], [7.048, 7.836, 0.947], [6.086, 4.739, 0.933], [4.545, 7.713, 6.523], [1.659, 3.009, 2.709], [1.255, 4.08, 7.761], [3.349, 4.705, 1.218], [8.608, 9.817, 2.489], [9.496, 3.71, 8.38], [8.406, 8.05, 4.556], [10.448, 9.59, 10.362], [0.659, 2.788, 10.396], [10.713, 0.961, 8.322], [2.747, 0.459, 4.189], [9.839, 7.334, 0.909], [0.57, 9.145, 3.212], [4.94, 1.717, 0.59], [6.368, 2.435, 5.272], [4.677, 5.664, 3.541], [0.923, 3.319, 5.316], [5.798, 8.163, 3.386], [3.606, 4.095, 9.648], [6.711, 5.824, 5.878], [5.173, 0.06, 6.248], [7.597, 2.708, 10.426], [10.156, 1.628, 3.275], [3.882, 6.778, 8.917], [5.32, 1.668, 8.455], [9.26, 9.111, 7.127], [9.368, 2.023, 6.116], [8.863, 4.053, 4.908], [6.618, 7.672, 9.161], [3.325, 1.999, 6.63], [1.571, 6.162, 2.597], [6.23, 4.917, 8.661], [1.221, 7.911, 8.462], [7.42, 2.3, 2.527], [0.206, 0.016, 5.346], [9.844, 3.906, 1.689], [2.558, 9.917, 6.901], [6.888, 10.455, 0.108], [5.647, 0.086, 3.492], [4.364, 9.907, 1.054], [9.687, 7.037, 9.049], [3.897, 3.253, 4.36], [1.479, 0.652, 1.047], [0.956, 7.912, 5.72], [4.604, 7.155, 0.705], [8.136, 0.14, 4.985], [8.017, 0.737, 8.093], [9.924, 5.912, 6.333], [10.022, 6.285, 3.554], [4.414, 9.62, 9.027], [3.071, 8.48, 3.896], [9.757, 1.122, 0.288], [4.422, 4.66, 6.778], [8.588, 5.165, 10.651], [2.568, 0.943, 9.385], [1.015, 5.732, 10.508]], "Sn": [[4.48, 1.347, 4.861], [10.513, 7.647, 7.23], [2.632, 3.9, 6.248], [0.207, 2.312, 1.502], [7.195, 9.507, 3.966], [5.475, 8.833, 10.575], [9.582, 0.153, 6.838], [8.31, 2.172, 4.353], [0.404, 7.741, 10.299], [1.788, 9.626, 5.037], [8.177, 7.06, 10.364], [7.86, 3.904, 1.31], [10.253, 3.826, 6.511], [3.093, 6.06, 10.599], [0.63, 0.45, 10.062], [3.837, 0.325, 7.835], [2.841, 4.625, 3.11], [5.533, 6.442, 7.651], [8.372, 6.018, 4.717], [5.912, 6.448, 2.101]], "Zn": [[3.351, 0.611, 0.514], [10.145, 10.579, 3.525], [6.396, 1.203, 9.965], [7.822, 4.211, 9.111], [6.206, 0.839, 1.751], [4.927, 3.535, 8.32], [8.798, 10.28, 0.574], [9.693, 8.08, 2.811], [0.822, 6.432, 4.506], [4.35, 9.477, 2.874], [10.799, 4.487, 9.581], [10.704, 5.63, 1.753], [6.642, 1.198, 6.909], [9.098, 1.864, 9.322], [1.935, 8.102, 2.252], [4.656, 3.552, 0.417], [2.166, 2.94, 9.21], [5.582, 4.372, 5.106], [1.174, 1.736, 4.275], [3.117, 8.281, 7.902], [4.138, 7.064, 4.811]]}}, "structure_relaxed_by_dft": {"cubic_cell_side_angstrom": 10.829, "positions_angstrom": {"O": [[2.17, 7.947, 0.347], [7.5, 5.456, 2.906], [2.489, 5.501, 4.987], [7.053, 7.801, 0.938], [6.102, 4.746, 0.904], [4.563, 7.72, 6.489], [1.664, 3.002, 2.69], [1.244, 4.095, 7.731], [3.389, 4.716, 1.224], [8.568, 9.79, 2.501], [9.448, 3.685, 8.353], [8.372, 8.031, 4.584], [10.418, 9.547, 10.355], [0.597, 2.82, 10.395], [10.71, 0.943, 8.309], [2.741, 0.461, 4.17], [9.815, 7.292, 0.902], [0.562, 9.127, 3.194], [4.94, 1.717, 0.599], [6.367, 2.441, 5.266], [4.688, 5.646, 3.542], [0.93, 3.341, 5.278], [5.791, 8.153, 3.356], [3.573, 4.097, 9.629], [6.735, 5.802, 5.915], [5.162, 0.064, 6.232], [7.58, 2.685, 10.401], [10.128, 1.626, 3.274], [3.873, 6.769, 8.878], [5.311, 1.686, 8.426], [9.25, 9.088, 7.14], [9.378, 2.019, 6.109], [8.861, 4.044, 4.901], [6.624, 7.674, 9.119], [3.306, 1.994, 6.584], [1.582, 6.147, 2.593], [6.181, 4.955, 8.724], [1.219, 7.932, 8.449], [7.414, 2.29, 2.519], [0.204, 0.012, 5.337], [9.825, 3.897, 1.69], [2.552, 9.914, 6.879], [6.868, 10.421, 0.11], [5.635, 0.093, 3.482], [4.33, 9.878, 1.032], [9.676, 6.994, 9.018], [3.907, 3.238, 4.317], [1.48, 0.652, 1.054], [0.974, 7.895, 5.717], [4.608, 7.136, 0.681], [8.11, 0.144, 5.0], [8.001, 0.717, 8.095], [9.921, 5.898, 6.319], [10.005, 6.282, 3.557], [4.418, 9.616, 8.991], [3.063, 8.467, 3.881], [9.74, 1.094, 0.305], [4.431, 4.65, 6.757], [8.612, 5.112, 10.581], [2.557, 0.964, 9.372], [1.017, 5.717, 10.483]], "Sn": [[4.474, 1.344, 4.836], [10.503, 7.622, 7.217], [2.629, 3.903, 6.246], [0.202, 2.293, 1.51], [7.169, 9.484, 3.984], [5.458, 8.815, 10.542], [9.561, 0.15, 6.829], [8.299, 2.174, 4.352], [0.408, 7.707, 10.28], [1.788, 9.612, 5.019], [8.16, 7.017, 10.324], [7.85, 3.883, 1.3], [10.253, 3.822, 6.512], [3.092, 6.045, 10.564], [0.633, 0.417, 10.053], [3.817, 0.346, 7.817], [2.848, 4.606, 3.101], [5.537, 6.452, 7.628], [8.362, 6.001, 4.716], [5.903, 6.433, 2.094]], "Zn": [[3.349, 0.624, 0.498], [10.114, 10.553, 3.526], [6.383, 1.177, 9.924], [7.756, 4.152, 9.033], [6.218, 0.837, 1.743], [4.906, 3.548, 8.319], [8.771, 10.24, 0.582], [9.663, 8.059, 2.797], [0.828, 6.419, 4.5], [4.341, 9.466, 2.857], [10.581, 4.514, 9.722], [10.698, 5.609, 1.78], [6.639, 1.195, 6.893], [9.096, 1.846, 9.316], [1.936, 8.095, 2.234], [4.668, 3.547, 0.392], [2.086, 2.989, 9.21], [5.592, 4.365, 5.087], [1.17, 1.731, 4.28], [3.113, 8.27, 7.861], [4.084, 7.035, 4.806]]}}, "run_times": ["r²SCAN response to a field in our DFT code, 4 runs (100 to 102 atoms): 32 to 38 s each on one H100."]}